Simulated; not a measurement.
{"material": "amorphous In₄₈Zn₄₀Si₁₂ oxide", "family": "amorphous oxide semiconductors", "design": {"base": "In", "second": "Zn", "second_percent": 40, "third": "Si", "third_percent": 12, "fourth": null, "fourth_percent": 0}, "nominal_atomic_percent": {"In": 20.34, "O": 57.63, "Si": 5.08, "Zn": 16.95}, "method": "The learned potential PET-MAD-S 1.6 cooled 6 melts of about 98 atoms (starting temperature 2800 to 3400 K) at 63 to 75 K/ps, with its pressure corrected to DFT's, to 45% of their starting temperature, and then to 300 K in a few ps. r²SCAN+rVV10 then relaxed each glass's atoms and volume at 0 K. Springs kept the hot anions from pairing. So fast a quench leaves more disorder than a real glass has, and the composition may really crystallise or unmix. VASP then calculated the cells in r²SCAN+rVV10 at one k-point, without spin. A cell counts as relaxed if no force is over 0.15 eV/Å. A learned potential proposes how the ions follow a strain or a field, and directions in which it slides are pinned. That can leave one cell's modulus a fifth too high. The moduli are Voigt's averages, an upper bound. Neighbours are counted within 1.32 times the cation's usual distance to its three nearest anions, and their means are over the cations. The mean bond length averages each kind of bond's median. The formation energy is from the elements' crystals and molecules, whose runs had their own cutoff and k-meshes, with no correction. The electrons' responses are plain r²SCAN's. ε∞ is from our DFT code, by perturbation theory on a 3×3×3 mesh, with the cells as VASP had relaxed them. The ions' part of κ is VASP's, with Born charges from a finite field at one k-point. The spectrum is VASP's, of independent electrons on a 3×3×3 mesh, with the empty bands raised by HSE06's shift. Tauc's line is fitted where α is 30,000 to 200,000 per cm, and no gap is given where it ends well below the cells' lowest transitions. The index is at 633 nm, from our DFT code's ε∞, with that spectrum's dispersion.", "check_against_measurements": {"summary": "Against measurements on dense films and bulk glasses of oxides and oxynitrides, this method's mean error, and its root-mean-square error in a change, were: density 1% low and 5% (45 cases); Young's modulus 18% low and 21% (29 cases); index 1% high and 3% (34 cases); dielectric constant κ 3% low and 37% (76 cases); Tauc gap 13% low and 23% (31 cases, and 1 with no value). Over amorphous materials of all sorts, they were 1% high and 2% for 50 bond lengths, and 1% high and 13% for 53 coordination numbers. No formation energy or thermal conductivity was compared. Those cases had ε∞ from VASP's finite field at one k-point, so the index and κ with our DFT code's ε∞ haven't been compared with measurements.", "properties": {"density": {"bar": "met", "least_change_taken_as_resolved": "12%"}, "Young's modulus": {"bar": "missed, with an error in a change of 21% (23% among films), against a bar of 11% and 64% for predicting no change", "least_change_taken_as_resolved": "26%"}, "refractive index": {"bar": "missed, with an error in a change of 4.1% among films, against a bar of 3.5% and 19% for predicting no change", "least_change_taken_as_resolved": "7%"}, "dielectric constant κ": {"bar": "missed, with an error in a change of 37% (45% among films), against a bar of 15% and 90% for predicting no change", "least_change_taken_as_resolved": "57%"}, "mean bond length": {"bar": "missed, with an error in a change of 2.7% among films, against a bar of 2% and 22% for predicting no change", "least_change_taken_as_resolved": "4%"}, "mean coordination number": {"bar": "missed, with an error in a change of 13% (15% among films), against a bar of 10% and 69% for predicting no change", "least_change_taken_as_resolved": "17%"}}}, "density_g_per_cm3": {"mean": 5.887, "standard_error": 0.025, "cells": 6}, "youngs_modulus_gpa": {"mean": 93.498, "standard_error": 6.121, "cells": 6}, "refractive_index": {"mean": 2.062, "standard_error": 0.002, "cells": 4}, "static_dielectric_constant": {"mean": 14.221, "standard_error": 0.834, "cells": 4}, "mean_coordination": {"mean": 4.86, "standard_error": 0.036, "cells": 6}, "mean_bond_length_angstrom": {"mean": 2.046, "standard_error": 0.003, "cells": 6}, "formation_energy_ev_per_atom": {"mean": -1.874, "standard_error": 0.009, "cells": 6}, "reuss_lower_bound_on_youngs_modulus_gpa": 85.075, "neighbours": {"In": {"O": {"number": 5.575, "median_distance_angstrom": 2.158}}, "O": {"In": {"number": 1.968, "median_distance_angstrom": 2.158}, "Si": {"number": 0.353, "median_distance_angstrom": 1.639}, "Zn": {"number": 1.253, "median_distance_angstrom": 1.985}}, "Si": {"O": {"number": 4.0, "median_distance_angstrom": 1.639}}, "Zn": {"O": {"number": 4.26, "median_distance_angstrom": 1.985}}}, "notes_on_the_results": {"remarks": ["HSE06's highest filled and lowest empty levels at Γ, which may be a defect's, lie 2.50, 2.50, 2.54, 2.50 eV apart in the cells. It puts the six levels on each side of the gap 1.19 eV further apart, on average, than r²SCAN does.", "No Tauc gap is given, since the fitted line ends below the cells' lowest transitions.", "The cells' own indices are 2.059, 2.059, 2.067, 2.065, and those cells' mean density is 5.900 g/cm³."]}, "run_times": ["r²SCAN response to a field in our DFT code, 4 runs (97 to 99 atoms): 26 to 33 s each on one H100."]}